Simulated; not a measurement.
{"formula": "CsDyS2", "space_group": "P6_3/mmc", "property": "electric field gradients and quadrupole couplings", "method": {"name": "r²SCAN+rVV10", "program": "our DFT code", "known_error": "In our tests on 74 crystals, 83 quadrupole couplings of various elements lay typically 10% from the measured ones, and within 25% four times in five, though small ones can be far off."}, "notes": ["The gradients are for atoms at rest. Vzz is the tensor's principal value of largest size. A coupling is the size of eQVzz/h, for the isotope's tabulated quadrupole moment Q (Stone, IAEA, INDC(NDS)-0833, 2021).", "Any hyperfine field from the 4f moments of Dy is left out.", "The remaining notes are on the crystal's structure and ground state.", "Dy is calculated as trivalent, with its 4f electrons held in the core, so their moment and levels are left out. Its PAW file is pslibrary's, regenerated with an added f projector that was set by agreement with VASP.", "The gap in r²SCAN+rVV10 is usually too narrow, but the 4f levels that are left out, above all Pr's and Tb's, can really lie inside a wide gap, and make the real one narrower still."], "values": {"sites": {"Cs": {"Vzz_1e21_V_per_m2": -18.4, "asymmetry": 0.0, "isotope": "133Cs", "quadrupole_coupling_size_MHz": 1.53, "highest_NQR_line_MHz": 0.327}, "Dy": {"Vzz_1e21_V_per_m2": null}, "S": {"Vzz_1e21_V_per_m2": -0.194, "asymmetry": 0.0, "Vzz_axis": "along c", "isotope": "33S", "quadrupole_coupling_size_MHz": 0.326, "highest_NQR_line_MHz": 0.163}}}, "structure": {"cell": {"a": 4.051, "c": 16.008}, "sites": [["Cs", "2c", "1/3", "2/3", 0.25], ["Dy", "2a", 0, 0, 0], ["S", "4f", "1/3", "2/3", 0.5916]], "relaxed_in": "r²SCAN+rVV10", "starting_structure": "a calculated one from the Materials Project"}, "ground_state": {"method": "r²SCAN+rVV10", "program": "our DFT code", "energy_above_hull_meV_per_atom": 0, "magnetic_order_without_4f_moments": "none"}, "notes_on_the_results": {"notes": ["In 10²¹ V/m², Vzz comes out as +4.8 (asymmetry 0.00) at Dy. That isn't given as a value, since the 4f electrons are frozen as a round shell, which leaves out their own gradient.", "By Löwdin's projections, S's p orbital along the axis of Vzz holds 1.58 electrons, and the two across it 1.60 each on average. These counts move charge from anions to cations, so they compare only between sites with like neighbours, and to about 0.03 electron. In our tests an imbalance of under 0.2 electron followed the gradient poorly."]}, "run_times": {"this_property": ["Our DFT code, r²SCAN+rVV10 single point with electric field gradients (8 atoms, 243 k-points): 13 s on 4 vCPUs (AMD EPYC).", "Our DFT code, r²SCAN+rVV10 single point (8 atoms, 243 k-points): 17 s on 4 vCPUs (AMD EPYC).", "Together these used 2.0 vCPU-minutes."]}}